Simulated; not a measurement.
{"formula": "CeCuSn", "space_group": "P6_3/mmc", "property": "relaxed structure and formation energy", "method": {"name": "r²SCAN", "program": "dft", "known_error": "On alloys and other crystals with few anions or none in our tests, it missed measured formation enthalpies by 0.05 eV per atom and volumes by 1.5% on average."}, "notes": ["A learned potential took the relaxation's first steps, and DFT finished it. No distortion of lower symmetry was looked for, except any that an order of spins or orbitals brings, so the crystal may be unstable against one.", "The values with spin–orbit coupling rest on a further run, with no atom moved and the spins started along c. All the others leave it out.", "The hull is built from a list of measured and predicted phases of these elements, in the same method. Most of those were relaxed by a learned potential and then loosely by DFT, which in a few left the potential's cell as it was.", "In our tests the cohesive energies of 22 transition metals missed by 0.4 eV per atom on average, and a compound carries its elements' errors in proportion.", "The states at the Fermi level are averaged over about 0.1 eV.", "The formation energy is relative to fcc Ce, fcc Cu and grey Sn.", "A real form can lie above another if it is made at high pressure or temperature. DFT can also misrank two forms, as r²SCAN puts rutile above anatase, and hcp Co above bcc.", "r²SCAN leaves the 4f electron of trivalent Ce at the Fermi level, which can make an insulator a metal. A partly filled 4f shell has several states in r²SCAN, and a calculation can end in one that is up to 0.1 eV per atom above the lowest. r²SCAN puts grey tin, the reference for Sn, about 0.1 eV per atom too far below white tin, the metal (against the real difference in Mehl et al., arXiv:2010.07168). So a metal's formation energy can be about 0.1 eV too high for each Sn atom, as our fit to measured intermetallics also finds, with a wide scatter. That changes its energy above the hull only where elemental Sn is a competing phase.", "r²SCAN can give a metal moments that are too large, or that the real one lacks, and can choose the wrong order.", "The moment on Ce is the spin alone, without the orbital moment, which opposes the spin and is usually larger."], "caution": "Some of these results are doubtful; see the notes after them.", "structure": {"cell": {"a": 4.533, "c": 8.24}, "sites": [["Ce", "2a", 0, 0, 0], ["Cu", "2c", "1/3", "2/3", 0.25], ["Sn", "2d", "1/3", "2/3", 0.75]], "relaxed_in": "r²SCAN", "before_relaxation": {"source": "a calculated one from the Materials Project", "space_group": "P6_3/mmc", "cell": {"a": 4.556, "c": 8.021}, "sites": [["Ce", "2a", 0, 0, 0], ["Cu", "2c", "1/3", "2/3", 0.25], ["Sn", "2d", "1/3", "2/3", 0.75]]}}, "values": {"formation_energy_eV_per_atom": -0.597, "energy_above_hull_meV_per_atom": 9, "cohesive_energy_eV_per_atom": 4.31, "band_gap_eV": 0.0, "states_at_fermi_level_per_eV_per_atom": 0.15, "unenhanced_sommerfeld_coefficient_mJ_per_K2_per_mol_of_atoms": 0.36, "density_g_per_cm3": 7.3, "volume_Å3_per_atom": 24.44, "magnetic_order": "ferromagnetic", "kind_of_order_is_decided_in_this_method": false, "net_moment_μB_per_formula_unit": 1.04, "formation_energy_with_spin_orbit_eV_per_atom": -0.596, "band_gap_with_spin_orbit_eV": 0.0, "states_at_fermi_level_with_spin_orbit_per_eV_per_atom": 0.16, "dimensions_of_bonding": 3, "is_polar": false, "nearest_neighbours_Å": {"Cu–Sn": 2.62, "Ce–Cu": 3.33}, "neighbours": {"Ce": "6 Cu at 3.33 Å and 6 Sn at 3.33 Å", "Cu": "3 Sn at 2.62 Å and 6 Ce at 3.33 Å", "Sn": "3 Cu at 2.62 Å and 6 Ce at 3.33 Å"}, "lowest_mixture_of_other_formulas": [{"formula": "Ce3Cu4Sn4", "space_group": "Immm", "share_of_atoms": 0.473, "formation_energy_eV_per_atom": -0.538, "structure_is_from": "the Materials Project"}, {"formula": "Ce4Sn3", "space_group": "I-43d", "share_of_atoms": 0.301, "formation_energy_eV_per_atom": -0.813, "structure_is_by_analogy": true}, {"formula": "CeCu5Sn", "space_group": "Pnma", "share_of_atoms": 0.226, "formation_energy_eV_per_atom": -0.242, "structure_is_from": "the Materials Project"}], "energy_above_that_mixture_meV_per_atom": -44}, "measured": ["The measured magnetic order is antiferromagnetic, at 5 K, by magnetisation and specific heat, on a polycrystal (Sebastian et al., arXiv:cond-mat/0612225, 2006).", "A real order can be non-collinear, or repeat over a longer distance than any of the few arrangements that are calculated.", "Measured: saturation moment per atom 0.3333 μB (in a saturating field, 5 K, VSM magnetisation at 80 kOe).", "Measured: volume 23.84 Å³/atom (diffraction)."], "notes_on_the_results": {"notes": ["The crystal lies 9 meV per atom above another structure of this formula, one from OQMD in space group F-43m. That structure has a formation energy of −0.606 eV per atom and 24.5 Å³ per atom, and is listed with 3 atoms in its primitive cell. On its own mesh of k-points, that structure's gap is zero in r²SCAN.", "The relaxed crystal is itself among the listed phases, one from the Materials Project, and the Materials Project or the COD lists a sample in its space group.", "The magnetic order is undecided, since the lowest states are too close to rank with confidence.", "Its electrons could fill whole bands, but these overlap the next by at least 0.77 eV."]}, "run_times": {"relaxation_and_ground_state": ["r²SCAN single point, 11 runs: from 25 s (6 atoms, 405 k-points, light settings) to 1.8 min (6 atoms, 864 k-points, spin-polarised) on 4 vCPUs (AMD EPYC), summing to 11 min.", "r²SCAN single point, 5 runs (spin-polarised): from 46 s (12 atoms, 250 k-points, light settings) to 4.0 min (24 atoms, 180 k-points, light settings) on 16 vCPUs (AMD EPYC), summing to 9.4 min.", "r²SCAN relaxation, 4 runs (spin-polarised): from 47 s (6 atoms, 405 k-points, 5 steps) to 86 s (12 atoms, 128 k-points, 4 steps) on 16 vCPUs (AMD EPYC), summing to 4.7 min.", "r²SCAN single point with band energies (6 atoms, 864 k-points, bands at 147 k-points, spin-polarised): 33 s on 16 vCPUs (AMD EPYC).", "r²SCAN single point with density of states (6 atoms, 196 k-points, 1,568-point k-mesh for the density of states, spin-polarised): 56 s on 4 vCPUs (AMD EPYC).", "r²SCAN+SOC single point with density of states (6 atoms, 196 k-points, 1,568-point k-mesh for the density of states): 2.1 min on 16 vCPUs (AMD EPYC).", "Together these used 5.3 vCPU-hours."]}}